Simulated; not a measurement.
{"formula": "Li2SrSiO4", "space_group": "P3_121", "property": "band gap", "method": {"name": "HSE06, without phonons or spin–orbit coupling, but for the values that name the coupling", "program": "dft"}, "notes": ["HSE06's band edges were sought on its k-mesh, at points where the ground state's bands lie at or near their edges, and where its own levels pointed to a narrower gap. So a place that symmetry doesn't fix is usually taken from those bands, and is only rough.", "Coordinates of k are in the reciprocal axes of the conventional cell."], "structure": {"cell": {"a": 5.014, "c": 12.435}, "sites": [["Li", "6c", 0.0724, 0.4093, 0.4208], ["Sr", "3a", 0.4178, 0, "1/3"], ["Si", "3b", 0.2778, 0, "5/6"], ["O", "6c", 0.0352, 0.4856, 0.0602], ["O", "6c", 0.0679, 0.7612, 0.4963]], "relaxed_in": "r²SCAN", "starting_structure": "a calculated one from the Materials Project"}, "values": {"band_gap_eV": 6.47, "gap_type": "indirect", "valence_top_at": "M", "conduction_bottom_at": "Γ", "least_direct_gap_eV": 6.68, "least_direct_gap_at": "near k = (0, 0, 0.11)", "band_gap_with_spin_orbit_eV": 6.47}, "ground_state": {"method": "r²SCAN", "program": "dft", "energy_above_hull_meV_per_atom": 0, "band_gap_eV": 5.38, "magnetic_order": "none"}, "notes_on_the_results": {"notes": ["Spin–orbit coupling doesn't change the gap in r²SCAN on this structure, and so is taken not to change HSE06's."], "on_the_method": {"known_error": "In our tests on 19 crystals other than halides to which it gave over 6 eV, HSE06 missed the measured gap, mostly an edge of absorption, by 0.65 eV on average, and was usually too narrow."}}, "run_times": {"this_property": ["HSE06 single point with band energies (24 atoms, 36 k-points, bands at 4 k-points): 63 s on 16 vCPUs (AMD EPYC).", "r²SCAN+SOC single point with band energies (24 atoms, 50 k-points, with a search for the band edges over many further k-points): 45 s on 16 vCPUs (AMD EPYC).", "Together these used 29 vCPU-minutes.", "Of these, the runs added for a study of the band edges with spin–orbit coupling (methods run: r²SCAN+SOC) used 12 vCPU-minutes.", "A calculation may also rest on runs that weren't added for it."]}}